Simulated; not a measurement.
{"formula": "ZrFe10Si2", "space_group": "Immm", "property": "orbital make-up of the electronic states", "method": {"name": "r²SCAN, with Löwdin's projections of the states", "program": "our DFT code", "known_error": "In our tests on 61 crystals, our DFT code and VASP agreed within 0.05 eV on a centre and 1 point on a share nine times in ten, but another choice of orbitals often changes a share by 10 to 60% of itself, and typically moves a centre by 0.1 eV, or by 0.3 for an early metal's d and 0.7 for a metal's p."}, "notes": ["Our DFT code projects the states on free atoms' orbitals, made orthogonal by Löwdin's method, and our own script averages over energy, so counts and shares are approximate.", "A shell's centre is the mean energy of the middle 80% of its filled states, over all its element's atoms, and its marks are the means around their 10% and 90% points. Its count includes its share of the bonds, so a formally empty shell has one too.", "Energies are from the Fermi level, and states are counted down to −12 eV, or −17 for Zr 4d and Si 3p. A shell may have gaps between its marks, so its centre is a mean and needn't be a level. Weight in a distant band can pull a mark far out, and the centre too.", "Densities of states are of both spins, and are converged to about 5%, except beside narrow peaks and in dips. Those at the Fermi level are averaged over about 0.1 eV, so beside a steep edge they take in its tail.", "The rest of the states lies in shells that aren't named, such as most elements' outer s, or in no orbital, as between the atoms. Most metals' empty p shells aren't projected on, so their neighbours' counts and shares take in part of that weight.", "The remaining notes are on the crystal's structure and ground state.", "r²SCAN puts the magnetic metals Cr, Fe and Co too low in energy beside many of their compounds, so one that has been made can seem unstable, most of all where that element is among its competing phases.", "r²SCAN can give a metal moments that are too large, or that the real one lacks, and can choose the wrong order."], "structure": {"cell": {"a": 4.745, "b": 8.249, "c": 8.304}, "sites": [["Zr", "2a", 0, 0, 0], ["Fe", "4g", 0, 0.3535, 0], ["Fe", "4h", 0, 0.2977, 0.5], ["Fe", "4i", 0, 0, 0.3583], ["Fe", "8k", 0.25, 0.25, 0.25], ["Si", "4j", 0.5, 0, 0.229]], "relaxed_in": "r²SCAN", "starting_structure": "a calculated one, made by putting other elements into a structure from the Materials Project or the Crystallography Open Database and relaxing it with the learned potential PET-OMat"}, "values": {"filled_shells": {"Zr 4d": {"electrons_per_atom": 3.2, "centre_eV": -2.56, "lower_mark_eV": -5.6, "upper_mark_eV": -0.6}, "Fe 3d": {"electrons_per_atom": 6.8, "centre_eV": -2.6, "lower_mark_eV": -4.6, "upper_mark_eV": -0.9}, "Si 3p": {"electrons_per_atom": 3.3, "centre_eV": -4.44, "lower_mark_eV": -6.5, "upper_mark_eV": -1.4}}, "states_at_the_fermi_level_per_eV_per_atom": 0.53, "mean_states_per_eV_per_atom_in_ranges_from_the_fermi_level": {"−1.5 to 0 eV": 1.02, "−0.3 to 0 eV": 0.59, "0 to 0.3 eV": 0.43, "0 to 1.5 eV": 0.7}, "shares_at_the_fermi_level_percent": {"Fe 3d": 71, "Si 3p": 8, "Zr 4d": 7, "the rest": 14}, "states_at_the_fermi_level_per_eV_per_atom_of_its_element": {"Zr 4d": 0.48, "Fe 3d": 0.49, "Si 3p": 0.27}}, "ground_state": {"method": "r²SCAN", "program": "our DFT code", "energy_above_hull_meV_per_atom": 37, "magnetic_order": "ferrimagnetic"}, "notes_on_the_results": {"notes": ["Within 1.5 eV of the Fermi level the density of states, per eV and atom and averaged over about 0.1 eV, is highest (1.60) at −1.30 eV. Within 1.5 eV of the Fermi level it is lowest (0.38) at +0.20 eV."]}, "run_times": {"this_property": ["Our DFT code, r²SCAN single point with density of states (13 atoms, 9×9×9 k-mesh, 16×16×16 k-mesh for the density of states, spin-polarised): 6.6 min on 16 vCPUs (Intel Xeon)."]}}